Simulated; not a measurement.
{"formula": "LiGeSe2", "space_group": "P-1", "property": "point defect", "of": {"defect": "interstitial H"}, "method": {"name": "r²SCAN supercell at one k-point, searched from several starting structures in PBEsol, corrected for its size, and set against HSE06's band edges", "program": "VASP 6.6.1, with our DFT code for the band edges and the permittivity, and pydefect 0.10.1 for the correction", "known_error": "Hydrogen's levels were 0.07 eV from measured ones on average in eight semiconductors; formation energies were 0.5 eV off for Schottky and Frenkel pairs, nearly all in halides, and a like calculation of neutral oxygen vacancies was 0.8 eV off."}, "notes": ["Charges from +1 to −1 were calculated, in a supercell of 72 atoms whose images lie 11.8 Å apart. There, at one mean-value k-point, away from Γ, VASP relaxed 13 defect structures with PBEsol, and then, with r²SCAN, the best at each charge that the defect held. A relaxation stops, often at its first step in the second functional, once it is predicted to gain under 4 meV more in the first or 8 meV in the second, and that gain is counted. One that runs out of steps may have up to 50 meV left. The size correction (after Kumagai and Oba) uses a static permittivity of 11 to 22 by axis.", "H₂ is taken as no richer than at 1000 K and 1 bar, and all else is at 0 K.", "Only its likeliest places were calculated, so a lower one may have been missed. Only the nearest neighbours are listed, so longer bonds may be left out.", "The remaining notes are on the crystal's structure and ground state.", "The gap in r²SCAN is typically 20 to 30% too narrow, by our tests."], "caution": "Some of these results are doubtful; see the notes after them.", "structure": {"cell": {"a": 6.873, "b": 8.739, "c": 10.722, "alpha": 74.21, "beta": 76.09, "gamma": 68.93}, "sites": [["Li", "1a", 0, 0, 0], ["Li", "1f", 0.5, 0, 0.5], ["Li", "2i", 0.0093, 0.3525, 0.6913], ["Li", "2i", 0.4697, 0.3136, 0.176], ["Ge", "2i", 0.0405, 0.0275, 0.2948], ["Ge", "2i", 0.0521, 0.742, 0.5962], ["Ge", "2i", 0.0674, 0.616, 0.947], ["Se", "2i", 0.231, 0.3289, 0.4197], ["Se", "2i", 0.2391, 0.1417, 0.0957], ["Se", "2i", 0.2438, 0.0181, 0.7482], ["Se", "2i", 0.2605, 0.6643, 0.0712], ["Se", "2i", 0.2735, 0.5305, 0.7441], ["Se", "2i", 0.2945, 0.7849, 0.3965]], "relaxed_in": "r²SCAN", "starting_structure": "a measured one from the Crystallography Open Database"}, "values": {"host_band_gap_eV": 2.06, "stable_charges": [1, -1], "further_charges_may_be_stable": true, "transition_levels": [{"charges": "+1/-1", "above_valence_band_eV": 1.48, "below_conduction_band_eV": 0.59}], "formation_energy_with_fermi_level_at_valence_band_top_eV": {"+1": 0.18, "-1": 3.13}, "formation_energy_with_fermi_level_in_mid_gap_eV": 1.21, "growth_for_these_energies": {"favours_the_defect": "most", "chemical_potentials_from_elements_at_0_K_eV": {"H": -0.71}, "in_equilibrium_with": ["H₂ gas at 1000 K and 1 bar"]}}, "ground_state": {"method": "r²SCAN", "program": "our DFT code", "energy_above_hull_meV_per_atom": 0, "magnetic_order": "none"}, "notes_on_the_results": {"notes": ["Aligned by the mean electrostatic potential, HSE06's valence-band top lies 0.30 eV below r²SCAN's, and its conduction-band bottom 0.20 eV above r²SCAN's, whose gap is 1.56 eV with the supercell's settings. Unless it is said below, a deep level stays put while those edges move, so its depth changes by that edge's shift.", "The level (+1/−1) takes more than one electron at once, but there the charge 0 lies 0.10 eV higher with its electron self-trapped (and its self-interaction taken out), so near that a negative U isn't shown.", "At a charge of +1, it has 2 Se at 1.70 to 1.89 Å. At a charge of −1, it has 1 Se at 1.52 Å, and one Se atom has moved 0.8 Å towards it.", "The following capture's numbers are only for information, and aren't settled, since one of its two states is never stable. At a charge of 0 the defect can capture a hole from the valence-band top, which frees 1.57 eV. The atoms then move, by 6.6 amu^½ Å in mass-weighted distance, and give 0.70 eV to phonons, so the emission peaks at 0.87 eV. Of that relaxation, 0.14 eV is the correction for the cell's size, mostly for the ions' polarisation beyond it. The motion and its forces are only those within the cell. By the forces that set off that motion, the phonons' mean energy is 21 meV, and so the Huang–Rhys factor is 33. That makes the band 0.29 eV wide at half its height in the cold, and 0.46 eV at 300 K. The two states' parabolas cross 0.27 eV up, which is the classical barrier to capture without light. Any error in HSE06's gap passes into these energies. This capture is at the level (+1/0), 1.57 eV above the valence-band top and 0.49 eV below the conduction-band bottom. That isn't among the levels above, since the state at a charge of 0 misses being stable by 0.10 eV where it comes nearest. In that state the electron traps itself. 26% of its orbital is on one Ge, with 44% in all on three Se nearby. The Ge's 3 bonds to Se, of 2.34 to 2.41 Å, lengthen by between 0.07 and 0.21 Å, and its bond to Ge, of 2.43 Å, lengthens by 0.05 Å. The Ge moves 0.25 Å relative to those neighbours. A bond breaks between one H and one Se, which part from 1.70 to 2.58 Å.", "With the Fermi level at the valence-band top, the formation energy is 1.75 eV at a charge of 0. By these runs that charge is never stable."]}, "run_times": {"this_property": ["Our DFT code, r²SCAN single point (24 atoms, 18 k-points): 18 s on 4 vCPUs (AMD EPYC).", "Our DFT code, HSE06 single point with band energies (24 atoms, 18 k-points, bands at 4 k-points): 3.5 min on 32 vCPUs (AMD EPYC).", "Our DFT code, r²SCAN single point with band energies (24 atoms, 48 k-points, bands at 4 k-points): 17 s on 16 vCPUs (AMD EPYC).", "Our DFT code, r²SCAN DFPT Γ-point phonons, permittivity and Born charges with their ground state (24 atoms, 30 k-points, further k-points of its own for the field's response): 5.2 min on 16 vCPUs (AMD EPYC).", "Our DFT code, r²SCAN DFPT Γ-point phonons with their ground state (24 atoms, 120 k-points): 8.8 min on 16 vCPUs (AMD EPYC).", "pydefect, finite-size charge corrections, 30 runs: 3 to 6 s each on 4 vCPUs (AMD EPYC), summing to 1.8 min.", "Its runs, timed or not, include those on the perfect crystal, and any on an element, but not those behind its hull of competing phases."]}}